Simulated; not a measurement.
{"formula": "Ca3LaTe4", "space_group": "I4/mmm", "property": "optical response and colour of a metal", "method": {"name": "r²SCAN+rVV10", "program": "dft", "known_error": "In our tests on 21 metals, its reflectance near 633 nm missed the measured one by 4 percentage points in the median, but by 19 to 28 in copper, TiN and AuAl₂, and in an earlier test by 38 in VN."}, "notes": ["The spectrum is that of independent particles, without local fields or spin–orbit coupling. The free electrons' damping isn't calculated, but taken as 0.1 eV. The transitions between bands are smeared by 0.1 eV, and their lifetimes, which would smooth peaks and dips, are left out.", "A reflectance is a flat surface's at normal incidence, and the colour is that of its mirror reflection in daylight. They and ε are means over polarisations. The film is free-standing and has that mean ε, and the sunlight is AM1.5G. The sphere is far smaller than the wavelength, and a value for a range is a mean over photon energy.", "r²SCAN+rVV10 misplaces the f levels of La, so the transitions from or to them are unreliable.", "The lowest plasmon is taken as the first energy at which ε₁ rises through zero with an ε₂ under 2, or under 5 if that zero is sharp. The strongest peak of energy loss can lie far higher."], "structure": {"cell": {"a": 6.372, "c": 12.751}, "sites": [["Ca", "2a", 0, 0, 0], ["Ca", "4d", 0, 0.5, 0.25], ["La", "2b", 0, 0, 0.5], ["Te", "4c", 0, 0.5, 0], ["Te", "4e", 0, 0, 0.2462]], "relaxed_in": "r²SCAN+rVV10", "starting_structure": "a calculated one from the Alexandria database"}, "values": {"unscreened_plasma_energy_of_free_electrons_eV": 2.97, "least_unscreened_plasma_energy_over_polarisations_eV": 2.73, "polarisation_of_plasmon_and_onset": "across c", "lowest_plasmon_eV": 1.12, "interband_onset_eV": null, "width_of_clear_window_above_plasmon_eV": 0.11, "reflectance_percent": {"450 nm": 23, "550 nm": 17, "633 nm": 13, "650 nm": 12}, "permittivity_at_633_nm": {"ε1": 4.5, "ε2": 0.62}, "interband_ε2": {"0.5 eV": 0.18, "0.75 eV": 0.56, "1 eV": 0.81, "1.25 eV": 0.97, "1.5 eV": 1.3, "2 eV": 0.45, "3 eV": 2.6, "5 eV": 8.9}, "colour_CIELAB": {"L*": 48, "a*": -2, "b*": -12, "C*": 12}, "sunlight_absorbed_by_an_opaque_piece_percent": 74, "daylight_through_a_10_nm_film_percent": 88, "width_of_hyperbolic_range_eV": 0.0, "absorption_of_a_small_sphere_in_water_um2_per_um3": {"400 to 700 nm": 2.2, "700 to 1350 nm": 13}, "mean_interband_ε2_from_800_to_2500_nm": 0.85}, "ground_state": {"method": "r²SCAN+rVV10", "program": "dft", "energy_above_hull_meV_per_atom": 36, "magnetic_order": "none"}, "notes_on_the_results": {"notes": ["The free electrons' plasma energy is 2.97 eV (3.1 across c and 2.7 along c). The plasmon is given for light polarised across c, where the crystal conducts best. With the transitions between bands, the lowest plasmon lies at 1.12 eV, where that polarisation's ε₁ rises through zero and ε₂, with the free electrons' part, is 0.97. By axis, the lowest plasmons are: 1.12 eV across c and 1.14 eV along c.", "Up to 8 eV, the mean ε₂ of the transitions between bands has local peaks of 1.4 at 0.9 eV, 1.6 at 1.4 eV, 9.4 at 4.4 eV and 8.4 at 6.9 eV. For light polarised across c, the ε₂ of the transitions between bands is already over 1 at 0.3 eV, the lowest energy that is looked at, so no onset is given. But it falls under 1 higher up. Counting only energies below 5 eV, it stays there longest from 1.68 eV, and that stretch ends at 2.86 eV. It stays under 1 from the plasmon up to 1.23 eV, which is a clear window of 0.11 eV.", "At 633 nm, depending on the polarisation, it reflects 12% across c and 16% along c, a contrast of 4 points.", "Between 0.5 and 5 eV, a small sphere of it in water absorbs with its most prominent peak at 0.95 eV, where its cross-section for each volume is 61 μm² per μm³ and ε is −3.4 + 1.3i for the polarisation that absorbs most. The sphere's plasmon needs ε₁ near −3.5 and a small ε₂.", "From 6.20 eV to 6.48 eV, ε₁ is negative for one polarisation and positive for another, and that is the widest of several such stretches. But to count as hyperbolic it has to be larger in size than ε₂ in both, and no such range is 0.05 eV wide. Within that stretch it comes nearest at 6.36 eV, where ε is −0.37 + 7.3i across c and 0.76 + 7.7i along c."]}, "run_times": {"this_property": ["r²SCAN+rVV10 single point with independent-particle optics (8 atoms, 245 k-points, 152 bands, k·p interpolation between the k-points): 2.0 min on 4 vCPUs (Intel Xeon)."]}}